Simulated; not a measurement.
{"formula": "ScZr2Cu", "space_group": "P4mm", "property": "plasma frequency and Fermi velocity", "method": {"name": "r²SCAN", "program": "The DFT code and BoltzTraP2 26.3.1", "known_error": "In our tests on 28 metals, its plasma frequencies missed the measured ones by 13% in the median and were mostly too high, most of all in the magnets Fe and FeSn, at 1.7 and 2.6 times the measured."}, "notes": ["BoltzTraP2 interpolated the bands from 550 irreducible k-points. The sums over the Fermi surface are at 300 K, without spin–orbit coupling. The plasma frequency is Drude's, unscreened. All electrons are taken to have one mean free path λ, which isn't calculated. Correlations that make electrons heavier are left out.", "These are the figures of the magnetic order that is given, and can change much with that order."], "caution": "The crystal's structure or ground state is in some doubt; see the notes after the results.", "structure": {"cell": {"a": 3.198, "c": 7.978}, "sites": [["Sc", "1a", 0, 0, 0], ["Zr", "1a", 0, 0, 0.4267], ["Zr", "1b", 0.5, 0.5, 0.7028], ["Cu", "1b", 0.5, 0.5, 0.2084]], "relaxed_in": "r²SCAN", "starting_structure": "a calculated one from the Alexandria database"}, "values": {"plasma_frequency_eV": 3.15, "rms_fermi_velocity_1e5_m_per_s": 3.19, "resistivity_times_mean_free_path_1e-16_ohm_m2": 16.9, "lowest_plasma_frequency_eV": 2.84, "highest_plasma_frequency_eV": 3.29, "resistivity_times_mean_free_path_along_best_axis_1e-16_ohm_m2": 15.3, "resistivity_times_mean_free_path_along_worst_axis_1e-16_ohm_m2": 21.3, "spin_polarisation_of_current_percent": -14}, "ground_state": {"method": "r²SCAN", "program": "dft", "energy_above_hull_meV_per_atom": 49, "magnetic_order": "ferromagnetic", "kind_of_order_is_decided_in_this_method": false}, "notes_on_the_results": {"notes": ["The plasma frequency is 3.29 eV in the ab plane and 2.84 along c, with a root mean square of 3.15.", "The resistivity times λ is 15.3 × 10⁻¹⁶ Ω m² in the ab plane and 21.3 along c, with a harmonic mean of 16.9.", "The mean plasma frequency is 2.07 eV for the majority spin and 2.38 eV for the minority spin, which add in squares. In these sums the two spins have 0.40 and 0.36 states per eV and atom, with root-mean-square velocities of 2.88 and 3.51 × 10⁵ m/s. With one relaxation time, the current's spin polarisation is 14%, in favour of the minority spin.", "The remaining notes are on the crystal's structure and ground state.", "The magnetic order is undecided, since the lowest states are too close to rank with confidence. DFT often gives a metal weak moments that the real one lacks, so this one's may not be real."]}, "run_times": {"this_property": ["r²SCAN single point with band energies, 5 runs (4 atoms, 2,700 k-points, spin-polarised): from 18 s (bands at 243 k-points) to 52 s (bands at 320 k-points) on 16 vCPUs (Intel Xeon), summing to 3.0 min.", "BoltzTraP2, band interpolation and Boltzmann transport, 3 runs (4 atoms, 9 bands): from 4 s (93 irreducible k-points) to 6 s (550 irreducible k-points) on 4 vCPUs (AMD EPYC), summing to 14 s.", "Together these used 48 vCPU-minutes."]}}